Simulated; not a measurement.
{"formula": "CsYZnSe3", "space_group": "Cmcm", "property": "relaxed structure and ground state", "method": {"name": "HSE06", "program": "VASP 6.6.1", "in_general": "The crystal is relaxed with density functional theory in VASP, a plane-wave PAW code, using HSE06, a hybrid functional with a quarter of exact exchange at short range, with spin. DFT starts from a learned potential's guess (PET-MAD or PET-OMat) where that lies near the starting structure, and from the starting structure too where the guess goes far. A few collinear magnetic orders are tried wherever a moment survives, and the relaxation keeps the starting symmetry unless such an order lowers it. All this is at 0 K, for perfectly ordered crystals, without zero-point energy, spin–orbit coupling, a Hubbard U or long-range dispersion forces. VASP gives the energies, forces and stresses, and our own optimiser moves the atoms and the cell, with the stress corrected for the finite cutoff."}, "structure": {"cell": {"a": 4.167, "b": 16.155, "c": 10.985}, "sites": [["Cs", "4c", 0, 0.2566, 0.25], ["Y", "4a", 0, 0, 0], ["Zn", "4c", 0, 0.5371, 0.25], ["Se", "4c", 0, 0.9449, 0.25], ["Se", "8f", 0, 0.385, 0.5599]], "relaxed_in": "HSE06", "starting_structure": "a measured one from the Crystallography Open Database", "before_relaxation": {"space_group": "Cmcm", "cell": {"a": 4.141, "b": 15.814, "c": 10.928}, "sites": [["Cs", "4c", 0, 0.259, 0.25], ["Y", "4a", 0, 0, 0], ["Zn", "4c", 0, 0.5406, 0.25], ["Se", "4c", 0, 0.9456, 0.25], ["Se", "8f", 0, 0.3813, 0.5578]]}}, "values": {"volume_Å3_per_atom": 30.81, "density_g_per_cm3": 4.71, "formation_energy_eV_per_atom": -1.62, "magnetic_order": "none"}, "measured": ["Measured at 153 K: a = 4.141 Å, b = 15.814 Å and c = 10.928 Å (Mitchell et al., Inorganic Chemistry, 2002; COD 4317677). The relaxed volume is 3.3% larger. In the measured cell, the relaxed fractional coordinates put every atom within 0.07 Å of its measured place."], "notes_on_the_results": {"notes": ["Relaxed CsYZnSe₃: space group Cmcm, 12 atoms in the primitive cell, 30.81 Å³ per atom, 4.71 g/cm³", "Neighbours: Cs has 8 Se (2 at 3.69, 4 at 3.73 and 2 at 3.99 Å). Y has 6 Se (4 at 2.87 and 2 at 2.89 Å) [YSe₆ octahedron, angles 87 to 93°]. Zn has 4 Se (2 at 2.44 and 2 at 2.56 Å) [ZnSe₄ tetrahedron, angles 107 to 118°]. Se1 has 2 Zn at 2.56 Å (109° apart), 2 Y at 2.89 Å and 2 Cs at 3.69 Å. Se2 has 1 Zn at 2.44 Å, 2 Y at 2.87 Å and 3 Cs (2 at 3.73 and 1 at 3.99 Å). The shortest Y–Zn distance is 3.50 Å.", "Formation energy: −1.620 eV per atom, from bcc Cs (space group Im-3m), hcp Y (space group P6_3/mmc, ferromagnetic in the lowest state that our search found in HSE06, unlike the real metal; the moments lower it by about 50 meV per atom), hcp Zn (space group P6_3/mmc) and trigonal Se (space group P3_121).", "Magnetism: no moments.", "r²SCAN had relaxed the crystal to 30.54 Å³ per atom.", "Band gap (HSE06): no result, since the search for the band edges couldn't be completed."]}, "run_times": {"this_calculation": ["The learned potential PET-OMat, finite-difference Hessian to precondition DFT's relaxation, 2 runs (12 atoms): 13 to 14 s each on 4 vCPUs (AMD EPYC).", "Our DFT code, r²SCAN relaxation (12 atoms, 81 k-points, 5 steps): 8 s on 16 vCPUs (AMD EPYC).", "Our DFT code, r²SCAN relaxation (12 atoms, 6 k-points, 5 steps): 17 s on 4 vCPUs (Intel Xeon)."]}}